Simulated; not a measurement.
{"formula": "Fe6Ge5", "space_group": "C2/m", "property": "vacancy", "of": {"defect": "Ge vacancy", "site": ["Ge", "4i", 0.151, 0, 0.1108], "ends_as": "Fe on Ge's site beside a vacancy of Fe", "charge": 0}, "method": {"name": "r²SCAN supercell, relaxed in a fixed cell", "program": "dft", "known_error": "In 25 pure metals the vacancy's energy was 0.3 eV from the measured one on average and up to 1.1 eV off; no alloy or metallic compound was checked, and of magnetic compounds only two oxides, whose O vacancies were 0.3 and 0.9 eV too high."}, "notes": ["It is in a ferromagnetic supercell of 88 atoms that repeats every 10.5 Å.", "An element's sites are numbered in the order in which the structure lists them.", "The remaining notes are on the crystal's structure and ground state.", "r²SCAN puts the magnetic metals Cr, Fe and Co too low in energy beside many of their compounds, so one that has been made can seem unstable, most of all where that element is among its competing phases.", "r²SCAN can give a metal moments that are too large, or that the real one lacks, and can choose the wrong order."], "caution": "Some of these results are doubtful; see the notes after them.", "structure": {"cell": {"a": 9.848, "b": 7.941, "c": 7.772, "beta": 107.58}, "sites": [["Fe", "4e", 0.25, 0.25, 0], ["Fe", "4g", 0, 0.2514, 0], ["Fe", "4i", 0.0634, 0, 0.7728], ["Fe", "4i", 0.387, 0, 0.52], ["Fe", "8j", 0.1988, 0.247, 0.3231], ["Ge", "4i", 0.1386, 0, 0.5018], ["Ge", "4i", 0.151, 0, 0.1108], ["Ge", "4i", 0.346, 0, 0.8849], ["Ge", "8j", 0.0603, 0.3024, 0.7123]], "relaxed_in": "r²SCAN", "starting_structure": "a calculated one from the Materials Project"}, "values": {"formation_energy_with_its_atom_put_in_its_element_eV": 0.46, "the_same_with_no_atom_moved_eV": 1.48, "element_as": "Ge (space group Fd-3m)", "change_of_net_moment_muB": 3.0}, "ground_state": {"method": "r²SCAN", "program": "dft", "energy_above_hull_meV_per_atom": 103, "magnetic_order": "ferromagnetic"}, "notes_on_the_results": {"notes": ["Of the sites that DFT relaxed, the cheapest is Ge2.", "Relaxing moves the nearest atoms: 8 Fe by between 2.24 Å inwards and 0.13 Å outwards; 2 Ge by 0.15 to 0.40 Å inwards. One Fe atom moves into the empty site and leaves its own, so the defect is an antisite beside a vacancy of Fe. The distances that shorten by 0.4 Å or more, to under 3.6 Å, are 1 Fe–Fe from 4.79 to 2.50 Å, 1 Fe–Fe from 4.46 to 2.52 Å, 1 Fe–Fe from 4.68 to 2.59 Å, 1 Fe–Fe from 3.97 to 2.60 Å, 1 Fe–Ge from 4.79 to 2.80 Å, 1 Fe–Fe from 4.34 to 3.00 Å and 3 more, which may include new bonds.", "A learned potential (PET-OMat) gave DFT its first guesses. It also pushed the atoms around this vacancy to look for other minima, and the lowest that it reached in that way led DFT to the form that counts. Such a search can miss a still lower one. Also relaxed: Ge3 from a pushed guess, 0.33 eV higher (its largest move is Fe's 2.47 Å and its shortest new contact is Fe–Fe at 2.54 Å); Ge1, 0.41 eV higher (its largest move is Fe's 0.34 Å and its shortest new contact is Fe–Ge at 2.86 Å); Ge4 from a pushed guess, 0.41 eV higher (its largest move is Fe's 2.17 Å and its shortest new contact is Fe–Fe at 2.50 Å); Ge2 from its first guess, 0.79 eV higher; Ge3 from its first guess, 0.88 eV higher; Ge4 from its first guess, 0.93 eV higher. That comparison is only on the relaxation's coarser k-points.", "The crystal lies above a mixture that has elemental Ge, so Ge's chemical potential in it may be above the element's, which would raise the energy by as much."]}, "run_times": {"this_property": ["The learned potential PET-OMat, relaxations of a supercell with a vacancy (87 atoms, 4 defect positions): 44 s on 16 vCPUs (Intel Xeon).", "r²SCAN relaxation in a fixed cell, 9 runs (18 k-points, spin-polarised): from 6.6 min (87 atoms, 5 steps) to 12 min (88 atoms, 6 steps) on 16 vCPUs (AMD EPYC), summing to 83 min.", "r²SCAN single point, 6 runs (spin-polarised): from 22 s (22 atoms, 72 k-points) to 6.9 min (87 atoms, 18 k-points) on 16 vCPUs (AMD EPYC), summing to 27 min.", "r²SCAN single point (87 atoms, 120 k-points, spin-polarised): 21 min on 32 vCPUs (Intel Xeon).", "Together these used 41 vCPU-hours.", "Its runs, timed or not, include those on the perfect crystal, but not any shared ones behind its element's energy."]}}